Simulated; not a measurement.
{"formula": "Li4Dy3ScS8", "space_group": "R-3m", "property": "band gap", "method": {"name": "HSE06, without phonons or spin–orbit coupling", "program": "our DFT code", "known_error": "In our tests on six semiconductors with 4f electrons in the core, HSE06's gap was narrower than the measured one, mostly an edge of absorption, by 0.35 eV on average and by up to 0.6."}, "notes": ["Whether the gap is direct is left open, since the calculated cell is nearly 4 copies of a smaller one, whose bands it folds together.", "Real 4f levels can lie within the gap, and absorb light below it.", "The remaining notes are on the crystal's structure and ground state.", "Dy is calculated as trivalent, with its 4f electrons held in the core, so their moment and levels are left out. Its PAW file is pslibrary's, regenerated with an added f projector that was set by agreement with VASP."], "structure": {"cell": {"a": 7.705, "c": 18.445}, "sites": [["Li", "3a", 0, 0, 0], ["Li", "9e", 0.5, 0, 0], ["Dy", "9d", 0.5, 0, 0.5], ["Sc", "3b", 0, 0, 0.5], ["S", "6c", 0, 0, 0.2506], ["S", "18h", 0.1611, 0.8389, 0.5818]], "relaxed_in": "r²SCAN", "starting_structure": "a calculated one from the Alexandria database"}, "values": {"band_gap_eV": 2.69, "gap_type": null, "least_direct_gap_eV": null}, "ground_state": {"method": "r²SCAN", "program": "our DFT code", "energy_above_hull_meV_per_atom": 9, "band_gap_eV": 2.12, "magnetic_order_without_4f_moments": "none"}, "run_times": {"this_property": ["Our DFT code, HSE06 single point with band energies (16 atoms, 3×3×3 k-mesh, bands at 3 k-points): 73 s on 16 vCPUs (Intel Xeon)."]}}